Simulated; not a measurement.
{"formula": "Sr2AgZn3Ge4", "space_group": "P-4m2", "property": "Bader charges", "method": {"name": "r²SCAN, with Bader's analysis of the density", "program": "our DFT code", "known_error": "In our tests on over 100 crystals, our DFT code's and VASP's mean charges of an element differed by 0.01 e in the median, and by about 0.3 e at most, in perchlorates, where our DFT code's match a calculation with all the electrons."}, "notes": ["Sites are numbered by element in the order of the structure's list, and are given only where an element's atoms differ by 0.05 e or more.", "A Bader charge is not an oxidation state: in a salt it's usually smaller, and in an alloy it also counts how the atoms share the space.", "Our own script averages the atoms' charges, and gives any maximum of the density on a bond between two like atoms of a non-metal or metalloid to those atoms.", "Electrons between the atoms, as in an electride, count as an atom's unless the density has a maximum there."], "values": {"mean_charges_e": {"Sr": 1.4, "Ag": -0.33, "Zn": 0.05, "Ge": -0.65}, "charges_of_unlike_sites_e": {"Zn1": 0.18, "Zn2": -0.02, "Ge1": -0.55, "Ge2": -0.54, "Ge3": -0.75}, "mean_basin_volumes_Å3": {"Sr": 19.0, "Ag": 21.3, "Zn": 16.9, "Ge": 23.9}}, "structure": {"cell": {"a": 4.38, "c": 10.727}, "sites": [["Sr", "2g", 0, 0.5, 0.2505], ["Ag", "1a", 0, 0, 0], ["Zn", "1b", 0.5, 0.5, 0], ["Zn", "2g", 0, 0.5, 0.6322], ["Ge", "1c", 0.5, 0.5, 0.5], ["Ge", "1d", 0, 0, 0.5], ["Ge", "2g", 0, 0.5, 0.8632]], "relaxed_in": "r²SCAN", "starting_structure": "a calculated one from the Alexandria database"}, "ground_state": {"method": "r²SCAN", "program": "our DFT code", "energy_above_hull_meV_per_atom": 26, "magnetic_order": "none"}, "run_times": {"this_property": ["Our DFT code, r²SCAN single point with Bader charges (10 atoms, 432 k-points): 34 s on 4 vCPUs (AMD EPYC)."]}}